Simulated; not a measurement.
{"formula": "GeI2", "space_group": "P-3m1", "property": "relaxed structure and ground state", "method": {"name": "rev-vdW-DF2", "program": "VASP 6.6.1", "in_general": "The crystal is relaxed with density functional theory in VASP, a plane-wave PAW code, using rev-vdW-DF2, a nonlocal van der Waals functional, with spin. DFT starts from a learned potential's guess (PET-MAD or PET-OMat) where that lies near the starting structure, and from the starting structure too where the guess goes far. A few collinear magnetic orders are tried wherever a moment survives, and the relaxation keeps the starting symmetry unless such an order lowers it. All this is at 0 K, for perfectly ordered crystals, without zero-point energy, spin–orbit coupling or a Hubbard U. VASP gives the energies, forces and stresses, and our own optimiser moves the atoms and the cell, with the stress corrected for the finite cutoff.", "caveats": ["Spin–orbit coupling, which is left out, may narrow this gap. In our tests on 207 iodides, pooled over methods from PBE and r²SCAN to hybrids and G₀W₀, it took 0.2 eV off the gap in the median, and up to 0.5."]}, "values": {"volume_Å3_per_atom": 35.7, "density_g_per_cm3": 5.06, "formation_energy_eV_per_atom": -0.346, "band_gap_eV": 1.89, "least_direct_gap_eV": 1.9, "magnetic_order": "none"}, "structure": {"cell": {"a": 4.24, "c": 6.878}, "sites": [["Ge", "1a", 0, 0, 0], ["I", "2d", "1/3", "2/3", 0.2568]], "relaxed_in": "rev-vdW-DF2", "starting_structure": "a calculated one from the Materials Cloud three-dimensional crystals database, as copied in the data set Massive Atomic Diversity", "before_relaxation": {"space_group": "P-3m1", "cell": {"a": 4.191, "c": 6.873}, "sites": [["Ge", "1a", 0, 0, 0], ["I", "2d", "1/3", "2/3", 0.252]]}}, "notes_on_the_results": {"notes": ["Relaxed GeI₂: space group P-3m1, 3 atoms in the primitive cell, 35.70 Å³ per atom, 5.06 g/cm³", "Neighbours: Ge has 6 I at 3.02 Å [GeI₆ octahedron]. I has 3 Ge at 3.02 Å.", "The strongest bonds, judged by their lengths, form layers, and the shortest contact between those is I–I at 4.15 Å.", "Formation energy: −0.346 eV per atom, from Ge (space group Fd-3m) and solid I₂ (space group Cmce).", "Magnetism: no moments survive from a start with parallel spins.", "Band gap (rev-vdW-DF2): 1.89 eV, indirect, from a point near k = (0.08, 0, 0.45) to A. At their nearest, the two edges' k-points lie 0.14 Å⁻¹ apart. The least direct gap is 1.90 eV, at A. Spin–orbit coupling, which is left out, may narrow this gap. In our tests on 207 iodides, pooled over methods from PBE and r²SCAN to hybrids and G₀W₀, it took 0.2 eV off the gap in the median, and up to 0.5. Here k is in the reciprocal axes of the conventional cell."]}, "run_times": {"this_calculation": ["VASP, rev-vdW-DF2 single point (3 atoms, 75 k-points, spin-polarised, light settings): 15 s on 16 vCPUs (Intel Xeon).", "The learned potential PET-OMat, finite-difference Hessian to precondition DFT's relaxation, 2 runs (3 atoms): 9 to 11 s each on 4 vCPUs (AMD EPYC).", "VASP, rev-vdW-DF2 relaxation, 2 runs (3 atoms): 59 s (240 k-points, 3 steps) and 74 s (75 k-points, 5 steps) on 16 vCPUs (Intel Xeon).", "VASP, rev-vdW-DF2 single point with band energies, 5 runs (3 atoms, 108 k-points): from 19 s (bands at 19 k-points) to 41 s (bands at 146 k-points) on 16 vCPUs (Intel Xeon), summing to 1.9 min.", "Together these used 72 vCPU-minutes."]}}